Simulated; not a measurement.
{"formula": "CaSiP2", "space_group": "P4_12_12", "property": "surface energy and band edges", "of": {"face": "(1 0 2)", "terminations": ["2 Ca (out of Ca3Si), with Si (out of Ca3Si) at 0.38 Å and P at 0.75 Å beneath it as cut", "P, with 3 Ca (out of Ca3Si) at 0.36 Å, CaSi (out of Ca3Si) at 0.65 Å and P at 0.97 Å beneath it as cut"]}, "method": {"name": "r²SCAN on a slab, with HSE06 for the band edges that are marked so", "program": "dft", "known_error": "In our tests on ten faces, ionisation energies were on average 0.4 eV off in HSE06 and 0.8 in r²SCAN, and up to 1.1 and 1.7 too low (MgO), and seven faces' affinities 0.3 and 0.4 eV off on average, and up to 0.9 and 1.2; the surface energy is untested."}, "notes": ["The band edges given are the crystal's own.", "Broken Si–P bonds may be left dangling, and a face that rebonds can have a far lower energy and other band edges.", "The surface stress is rough: in our test on one face of a metal, it went from 0.8 to 1.9 N/m with the mesh and the thickness.", "The cut isn't flat, but goes round some atoms.", "The cut breaks 14.9 Ca–P (2.91 to 3.17 Å) and 1.9 Si–P (2.25 to 2.26 Å) bonds per nm², for the two new faces together.", "The slab's two sides differ, so its energy and stress are their means, and any pair of numbers is in the order of the terminations.", "The slab is bare and stoichiometric. A learned potential (PET-OMat) chose its cut and starting positions, from which r²SCAN relaxed it, with its middle held. A reconstruction may have been missed.", "The remaining notes are on the crystal's structure and ground state.", "The gap in r²SCAN is typically 20 to 30% too narrow, by our tests."], "caution": "Some of these results are doubtful; see the notes after them.", "structure": {"cell": {"a": 7.185, "c": 26.24}, "sites": [["Ca", "8b", 0.1229, 0.1544, 0.0689], ["Ca", "8b", 0.1286, 0.3444, 0.6858], ["Si", "8b", 0.1148, 0.627, 0.7943], ["Si", "8b", 0.1157, 0.124, 0.8], ["P", "4a", 0.3653, 0.3653, 0], ["P", "4a", 0.8831, 0.8831, 0], ["P", "8b", 0.0668, 0.8688, 0.8482], ["P", "8b", 0.072, 0.3821, 0.8474], ["P", "8b", 0.1132, 0.6324, 0.4917]], "relaxed_in": "r²SCAN", "starting_structure": "a calculated one from the Materials Project", "slab": {"atoms": 192, "thickness_A": 18.9, "surface_cell": {"a": 7.18, "b": 29.92, "gamma": 90.0}}}, "values": {"mean_surface_energy_J_per_m2": 0.78, "ionisation_energy_eV": [4.61, 4.69], "electron_affinity_eV": [3.33, 3.41], "ionisation_energy_hse06_eV": [4.77, 4.99], "electron_affinity_hse06_eV": [3.06, 3.27], "work_function_eV": [4.08, 4.16], "mean_tensile_surface_stress_averaged_over_directions_N_per_m": -0.2, "outer_atoms_move_out_from_slab_middle_A": [{"Ca": -1.15}, {"P": 0.06}]}, "ground_state": {"method": "r²SCAN", "program": "dft", "energy_above_hull_meV_per_atom": 14, "magnetic_order": "none"}, "notes_on_the_results": {"notes": ["Relaxing moves Ca atoms by up to 1.2 Å, so the values are of a face that has rearranged, and may no longer end as it was cut.", "The slab has next to no gap, because its faces have states of their own or charge passes between them. Moments or a larger reconstruction could open a gap and lower the energy.", "HSE06 was run on a mesh that is coarse for a slab with no gap, so its band edges are less sure.", "The remaining notes are on the crystal's structure and ground state.", "An estimate puts this formula's other structure higher. It rests on a stored DFT result in the DFT code's r²SCAN+rVV10, shifted by a fit to the scale of the DFT code's r²SCAN. Only the shift depends on a structure that a learned potential relaxed."]}, "run_times": {"this_property": ["The learned potential PET-OMat, first guess at the structure, which DFT may not use (64 atoms): 10 s on 4 vCPUs (AMD EPYC).", "The learned potential PET-OMat, screening and relaxations of candidate slabs, 4 runs: from 3.7 min (at most 128 atoms, 1 face) to 8.2 min (at most 200 atoms, 5 faces) on 16 vCPUs (AMD EPYC), summing to 22 min.", "r²SCAN relaxation in a fixed cell, 3 runs (cell with vacuum): from 4 s (64 atoms, 9 k-points, 4 steps) to 19 s (128 atoms, 12 k-points, 9 steps) on one H100 GPU, summing to 31 s.", "r²SCAN relaxation in a fixed cell (128 atoms, 3 k-points, cell with vacuum, 12 steps): 4.6 min on 16 vCPUs (AMD EPYC).", "r²SCAN single point, 3 runs (64 atoms): from 29 s (9 k-points) to 2.8 min (9 k-points, cell with vacuum) on 4 vCPUs, summing to 5.9 min.", "r²SCAN single point, 2 runs: 7 s (128 atoms, 8 k-points, cell with vacuum) and 8 s (64 atoms, 176 k-points) on one H100 GPU.", "r²SCAN single point (128 atoms, 16 k-points, cell with vacuum): 5.6 min on 16 vCPUs (AMD EPYC).", "r²SCAN relaxation in a fixed cell, 4 runs (cell with vacuum): from 2.3 min (128 atoms, 9 k-points, 4 steps) to 26 min (192 atoms, 12 k-points, 8 steps) on 16 vCPUs, summing to 36 min.", "r²SCAN single point, 11 runs: from 13 s (64 atoms, 4 k-points, cell with vacuum) to 14 min (192 atoms, 16 k-points, cell with vacuum) on 16 vCPUs, summing to 62 min.", "r²SCAN single point with band energies, 5 runs: from 15 s (64 atoms, 9 k-points, bands at 1 k-point) to 28 min (192 atoms, 16 k-points, bands at 11 k-points, cell with vacuum) on 16 vCPUs (Intel Xeon), summing to 50 min.", "HSE06 single point with band energies (64 atoms, 9 k-points, bands at 2 k-points): 74 s on 32 vCPUs (Intel Xeon).", "HSE06 single point, 2 runs (cell with vacuum): 1.7 min (64 atoms, 4 k-points) and 20 min (128 atoms, 3 k-points) on 16 vCPUs.", "Together these used 55 vCPU-hours and 45 s of an H100.", "These runs were for 5 cuts of its faces together."]}}